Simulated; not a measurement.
{"formula": "ZrNiGe", "space_group": "F-43m", "property": "electronic permittivity and Born charges", "method": {"name": "HSE06 perturbation theory, with the ions held, on the structure from r²SCAN", "program": "dft", "known_error": "In our tests of HSE06 on 19 crystals without moments, the electronic permittivity was typically 2% from the measured one, and at worst 35% too low."}, "notes": ["The indices and the reflectance, at normal incidence, hold well below the gap and above the vibrations, and the polarisability is by Clausius and Mossotti's relation.", "The structure's stability wasn't tested in HSE06.", "The remaining notes are on the crystal's structure and ground state.", "In an intermetallic compound, boride, carbide or silicide of a transition metal, the gap in r²SCAN can be too wide as well as too narrow."], "caution": "Some of these results are doubtful; see the notes after them.", "values": {"electronic_permittivity": 17.7, "refractive_index": 4.21, "principal_refractive_indices": [4.212, 4.212, 4.212], "birefringence": 0.0, "reflectance_below_the_gap": 0.38, "electronic_polarisability_Å3_per_formula_unit": 10.2, "electronic_permittivity_tensor": [[17.7, 0, 0], [0, 17.7, 0], [0, 0, 17.7]], "born_charges_e": [{"site": "Zr", "mean": 2.84}, {"site": "Ni", "mean": -3.38}, {"site": "Ge", "mean": 0.54}]}, "structure": {"cell": {"a": 5.856}, "sites": [["Zr", "4a", 0, 0, 0], ["Ni", "4c", 0.25, 0.25, 0.25], ["Ge", "4b", 0.5, 0.5, 0.5]], "relaxed_in": "r²SCAN", "starting_structure": "a guess, made by putting other elements into another crystal's structure, and relaxing or resizing it with learned potentials"}, "ground_state": {"method": "r²SCAN", "program": "dft", "energy_above_hull_meV_per_atom": 0, "magnetic_order": "none"}, "notes_on_the_results": {"notes": ["Where the gap without exact exchange is narrow or closed, as it is here, HSE06's electronic permittivity can be far off."]}, "run_times": {"this_property": ["HSE06 single point (3 atoms, 6×6×6 k-mesh): 7 s on 16 vCPUs (Intel Xeon).", "HSE06 DFPT permittivity and Born charges with their ground state (3 atoms, 6×6×6 k-mesh, 6×6×6 k-mesh for the field's response in a reduced basis, 10×10×10 k-mesh for the sum of the electric susceptibility, 3×3×3 k-mesh for the exact exchange in that response): 2.3 min on 16 vCPUs (Intel Xeon).", "Together these used 38 vCPU-minutes."]}}